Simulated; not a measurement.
{"formula": "C10H10N2O7S2Zn2", "space_group": "C2/c", "property": "electric field gradients and quadrupole couplings", "method": {"name": "r²SCAN+rVV10", "program": "dft", "known_error": "In our tests on 74 crystals, 83 quadrupole couplings of various elements lay typically 10% from the measured ones, and within 25% four times in five, though small ones can be far off."}, "notes": ["The gradients are for atoms at rest. Vzz is the tensor's principal value of largest size. A coupling is the size of eQVzz/h, for the isotope's tabulated quadrupole moment Q (Stone, IAEA, INDC(NDS)-0833, 2021). A site's number counts its element's sites in the structure's order.", "Our tests had no ²H, and no ¹⁴N in a molecule. Where water or a CH₃, NH₃ or NH₄ group turns, a measured coupling is an average, and can be far smaller.", "The remaining notes are on the crystal's structure and ground state.", "The gap in r²SCAN+rVV10 is typically 20 to 30% too narrow, by our tests."], "caution": "Some of these results are doubtful; see the notes after them.", "values": {"sites": {"N": {"Vzz_1e21_V_per_m2": -6.15, "asymmetry": 0.15, "Vzz_axis": "at 59° to its shortest bond (to C)", "isotope": "14N", "quadrupole_coupling_size_MHz": 3.04, "highest_NQR_line_MHz": 2.4}, "H1": {"Vzz_1e21_V_per_m2": 2.8, "asymmetry": 0.07, "isotope": "2H", "quadrupole_coupling_size_MHz": 0.194, "highest_NQR_line_MHz": 0.149}, "H2": {"Vzz_1e21_V_per_m2": 3.89, "asymmetry": 0.11, "isotope": "2H", "quadrupole_coupling_size_MHz": 0.269, "highest_NQR_line_MHz": 0.209}, "H3": {"Vzz_1e21_V_per_m2": 2.63, "asymmetry": 0.06, "isotope": "2H", "quadrupole_coupling_size_MHz": 0.182, "highest_NQR_line_MHz": 0.139}, "H4": {"Vzz_1e21_V_per_m2": 2.75, "asymmetry": 0.08, "isotope": "2H", "quadrupole_coupling_size_MHz": 0.19, "highest_NQR_line_MHz": 0.146}, "H5": {"Vzz_1e21_V_per_m2": 2.8, "asymmetry": 0.08, "isotope": "2H", "quadrupole_coupling_size_MHz": 0.193, "highest_NQR_line_MHz": 0.149}, "Zn": {"Vzz_1e21_V_per_m2": 2.84, "asymmetry": 0.52, "isotope": "67Zn", "quadrupole_coupling_size_MHz": 8.39, "highest_NQR_line_MHz": 2.4}, "C1": {"Vzz_1e21_V_per_m2": 3.21, "asymmetry": 0.14}, "C2": {"Vzz_1e21_V_per_m2": 3.4, "asymmetry": 0.35}, "C3": {"Vzz_1e21_V_per_m2": 3.42, "asymmetry": 0.92}, "C4": {"Vzz_1e21_V_per_m2": 3.17, "asymmetry": 0.17}, "C5": {"Vzz_1e21_V_per_m2": 2.85, "asymmetry": 0.85}, "O1": {"Vzz_1e21_V_per_m2": -14.2, "asymmetry": 0.84, "isotope": "17O", "quadrupole_coupling_size_MHz": 8.81, "highest_NQR_line_MHz": 2.39}, "O2": {"Vzz_1e21_V_per_m2": 12.6, "asymmetry": 0.31, "isotope": "17O", "quadrupole_coupling_size_MHz": 7.8, "highest_NQR_line_MHz": 2.3}, "O3": {"Vzz_1e21_V_per_m2": 12.7, "asymmetry": 0.34, "isotope": "17O", "quadrupole_coupling_size_MHz": 7.84, "highest_NQR_line_MHz": 2.3}, "O4": {"Vzz_1e21_V_per_m2": 12.5, "asymmetry": 0.36, "isotope": "17O", "quadrupole_coupling_size_MHz": 7.71, "highest_NQR_line_MHz": 2.26}, "S": {"Vzz_1e21_V_per_m2": -21.3, "asymmetry": 0.03, "isotope": "33S", "quadrupole_coupling_size_MHz": 35.7, "highest_NQR_line_MHz": 17.9}}}, "structure": {"cell": {"a": 16.328, "b": 4.687, "c": 19.205, "beta": 102.11}, "sites": [["N", "8f", 0.1362, 0.1253, 0.3825], ["H", "8f", 0.0308, 0.2708, 0.6076], ["H", "8f", 0.0421, 0.3413, 0.2373], ["H", "8f", 0.0676, 0.1788, 0.8159], ["H", "8f", 0.1065, 0.3414, 0.5412], ["H", "8f", 0.1955, 0.4237, 0.4547], ["Zn", "8f", 0.2135, 0.195, 0.3157], ["C", "8f", 0.0189, 0.1183, 0.9103], ["C", "8f", 0.0283, 0.0259, 0.4753], ["C", "8f", 0.0738, 0.065, 0.866], ["C", "8f", 0.0938, 0.2233, 0.4917], ["C", "8f", 0.1453, 0.268, 0.4441], ["O", "4e", 0, 0.4657, 0.25], ["O", "8f", 0.1388, 0.1438, 0.2235], ["O", "8f", 0.1765, 0.474, 0.6488], ["O", "8f", 0.2402, 0.3962, 0.8311], ["S", "8f", 0.1676, 0.201, 0.1534]], "relaxed_in": "r²SCAN+rVV10", "starting_structure": "a measured one from the Crystallography Open Database"}, "ground_state": {"method": "r²SCAN+rVV10", "program": "dft", "energy_above_hull_meV_per_atom": 241, "magnetic_order": "none"}, "notes_on_the_results": {"notes": ["By Löwdin's projections, N's p orbital along the axis of Vzz holds 1.59 electrons, and the two across it 1.21 each on average. These counts move charge from anions to cations, so they compare only between sites with like neighbours, and to about 0.03 electron. In our tests such counts followed large changes of a gradient, but not always those of about 10%.", "Where the asymmetry is near 1, Vzz's sign and axis say little."]}, "run_times": {"this_property": ["r²SCAN+rVV10 single point with electric field gradients (66 atoms, 60 k-points): 29 s on 16 vCPUs (AMD EPYC).", "r²SCAN+rVV10 single point (66 atoms, 60 k-points): 56 s on 16 vCPUs (AMD EPYC).", "Together these used 23 vCPU-minutes."]}}